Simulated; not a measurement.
{"material": "amorphous Sb₄₅Se₅₅", "family": "infrared chalcogenide glasses", "design": {"base": "Sb", "second": "Se", "second_percent": 55, "third": null, "third_percent": 0, "fourth": null, "fourth_percent": 0}, "nominal_atomic_percent": {"Sb": 45.0, "Se": 55.0}, "method": "One cell of this glass, which learned potentials quenched from the melt and DFT then relaxed. One cell's values scatter about the glass's. The melts were cooled under a load, which was chosen to bring six trial glasses near their measured densities. So fast a quench leaves more disorder than a real glass has, and the composition may really crystallise or unmix. VASP then calculated the cells in r²SCAN+rVV10 at one k-point, without spin. A cell counts as relaxed if no force is over 0.15 eV/Å. A learned potential proposes how the ions follow a strain or a field, and directions in which it slides are pinned. That can leave one cell's modulus a fifth too high. The moduli are Voigt's averages, an upper bound. Neighbours are counted within 0.4 Å of the sum of their covalent radii but not across four-membered rings, and their means are over the atoms. The mean bond length averages each kind of bond's median. The formation energy is from the elements' crystals and molecules, whose runs had their own cutoff and k-meshes, with no correction. The electrons' responses are plain r²SCAN's. The spectrum is of independent electrons on a finer mesh, with the empty bands raised by HSE06's shift. Tauc's line is fitted where α is 100,000 to 400,000 per cm. The index is at 1550 nm, from that spectrum alone. The index leaves out the defects' absorption, below the Tauc gap or under 0.25 eV in r²SCAN. A nearly gapless cell's index can be a fifth from the others'.", "check_against_measurements": {"summary": "Against measurements on chalcogenide films and glasses, this method's mean error, and its root-mean-square error in a change, were: density 3% low and 4% (32 cases, and 1 with no value); Young's modulus 14% low and 20% (32 cases); index 7% high and 11% (18 cases); dielectric constant κ 4% high and 24% (8 cases, and 2 with no value); Tauc gap 22% low and 29% (27 cases). Over amorphous materials of all sorts, they were 1% high and 2% for 50 bond lengths, and 1% high and 13% for 53 coordination numbers. Between like materials the Tauc gap did no better than predicting no change. There were too few cases to judge dielectric constant κ. No formation energy or thermal conductivity was compared.", "properties": {"density": {"bar": "met", "least_change_taken_as_resolved": "10%"}, "Young's modulus": {"bar": "missed, with an error in a change of 20%, against a bar of 13% and 44% for predicting no change", "least_change_taken_as_resolved": "22%"}, "refractive index": {"bar": "missed, with an error in a change of 11%, against a bar of 3.5% and 22% for predicting no change", "least_change_taken_as_resolved": "13%"}, "mean bond length": {"bar": "missed, with an error in a change of 2.7% among films, against a bar of 2% and 22% for predicting no change", "least_change_taken_as_resolved": "4%"}, "mean coordination number": {"bar": "missed, with an error in a change of 13% (15% among films), against a bar of 10% and 69% for predicting no change", "least_change_taken_as_resolved": "17%"}}, "failed": {"Tauc gap, between like materials": "an error in a change of 29%, against a bar of 9% and 24% for predicting no change"}}, "atoms_in_the_cell": {"Sb": 46, "Se": 56}, "density_g_per_cm3": 5.216, "youngs_modulus_gpa": 17.121, "mean_coordination": 2.569, "mean_bond_length_angstrom": 2.664, "formation_energy_ev_per_atom": -0.15, "static_dielectric_constant": 23.531, "refractive_index": 3.426, "tauc_gap_ev": 1.24, "bulk_modulus_gpa": 17.019, "shear_modulus_gpa": 6.425, "electronic_dielectric_constant": 10.979, "hse06_gap_between_levels_at_gamma_ev": 1.25, "failures": [], "structure_from_the_learned_potential": {"cubic_cell_side_angstrom": 14.554, "positions_angstrom": {"Sb": [[6.485, 5.578, 9.247], [14.205, 4.472, 7.343], [13.627, 2.999, 12.053], [6.949, 11.999, 2.324], [4.414, 2.735, 0.859], [13.241, 11.814, 4.176], [11.14, 14.168, 5.912], [3.606, 12.495, 5.037], [0.978, 5.884, 1.813], [4.073, 9.351, 2.545], [5.481, 7.22, 11.388], [5.225, 13.066, 8.746], [1.211, 5.572, 10.426], [7.727, 12.709, 10.149], [0.028, 0.026, 9.868], [7.93, 4.888, 5.589], [2.261, 8.393, 12.902], [12.782, 3.195, 1.788], [13.847, 8.654, 5.589], [8.654, 1.817, 0.344], [11.678, 11.076, 7.992], [4.835, 13.989, 14.021], [11.165, 8.567, 11.491], [13.756, 11.729, 12.525], [10.61, 6.155, 2.538], [2.777, 7.85, 7.635], [0.001, 5.986, 4.753], [1.074, 14.311, 2.564], [5.175, 5.398, 0.103], [10.429, 14.54, 12.051], [6.818, 10.611, 5.797], [4.323, 4.737, 4.626], [11.311, 8.4, 6.945], [1.967, 14.385, 14.328], [2.729, 11.902, 10.719], [13.054, 8.574, 0.63], [8.506, 9.375, 9.188], [1.329, 0.465, 6.618], [8.916, 5.398, 13.005], [10.748, 4.721, 9.663], [1.665, 2.751, 0.011], [4.894, 1.342, 9.191], [6.965, 8.784, 0.038], [8.038, 0.935, 4.135], [10.38, 11.369, 0.102], [9.01, 1.768, 8.489]], "Se": [[5.804, 6.348, 6.044], [6.606, 3.7, 3.679], [0.232, 8.142, 8.032], [4.334, 9.847, 5.315], [13.669, 9.172, 11.886], [6.709, 1.989, 7.355], [4.112, 6.189, 2.385], [1.765, 11.416, 13.147], [13.642, 0.394, 12.353], [13.249, 5.438, 0.492], [6.657, 8.874, 2.638], [10.161, 10.551, 5.938], [7.413, 11.405, 14.33], [14.264, 12.023, 9.88], [1.014, 8.471, 1.534], [12.949, 14.445, 4.002], [11.716, 5.292, 7.297], [2.507, 5.776, 12.726], [10.221, 2.079, 6.174], [2.436, 14.522, 10.795], [10.385, 3.262, 13.406], [0.728, 2.791, 2.529], [13.801, 11.909, 6.725], [7.494, 8.882, 11.516], [13.096, 11.202, 0.773], [11.812, 8.439, 2.942], [10.516, 14.467, 0.105], [6.234, 13.159, 6.218], [5.03, 12.429, 11.877], [1.425, 3.018, 10.881], [9.075, 6.942, 4.461], [4.385, 11.961, 2.035], [2.778, 0.697, 4.333], [3.096, 5.448, 8.664], [7.802, 0.129, 11.839], [6.183, 9.777, 8.173], [10.605, 11.837, 12.094], [6.68, 0.073, 2.016], [13.963, 2.354, 5.979], [12.172, 6.161, 11.361], [2.471, 7.025, 5.132], [5.119, 1.852, 13.084], [9.672, 2.38, 2.651], [7.71, 5.033, 0.754], [9.593, 13.759, 8.631], [12.067, 4.475, 3.977], [10.292, 8.694, 14.008], [1.239, 11.74, 3.417], [2.491, 12.532, 7.315], [9.456, 13.282, 4.153], [3.152, 2.162, 7.426], [4.365, 9.328, 14.26], [8.688, 6.814, 8.522], [7.094, 4.281, 11.514], [3.498, 8.859, 10.605], [12.471, 2.757, 9.728]]}}, "structure_relaxed_by_dft": {"cubic_cell_side_angstrom": 14.723, "positions_angstrom": {"Sb": [[6.447, 5.891, 9.681], [14.367, 4.496, 7.603], [13.729, 2.614, 12.308], [7.173, 11.786, 2.773], [4.509, 2.771, 0.975], [13.42, 12.181, 3.955], [11.395, 14.381, 6.031], [3.566, 12.782, 4.854], [0.824, 6.176, 2.091], [4.068, 9.081, 2.617], [5.566, 7.572, 11.909], [4.648, 13.76, 8.581], [1.152, 5.628, 10.948], [7.179, 13.143, 10.17], [0.578, 14.654, 9.628], [8.091, 5.12, 5.803], [2.174, 8.596, 13.543], [13.055, 3.386, 1.863], [14.061, 8.567, 5.645], [9.03, 1.685, 0.054], [12.0, 11.325, 7.875], [4.625, 14.075, 14.534], [11.395, 8.64, 11.34], [14.043, 11.676, 12.035], [10.099, 6.932, 2.341], [2.861, 7.629, 7.631], [14.278, 5.738, 4.868], [1.404, 14.681, 2.605], [5.244, 5.401, 0.114], [10.542, 14.532, 11.518], [6.18, 10.477, 6.226], [4.565, 4.642, 4.668], [11.568, 8.514, 7.151], [1.711, 14.634, 14.477], [3.155, 11.964, 11.014], [13.135, 8.844, 0.505], [8.24, 9.712, 9.488], [1.648, 1.463, 5.747], [8.788, 5.496, 13.255], [10.801, 4.711, 9.862], [1.749, 2.787, 0.129], [4.939, 1.898, 8.846], [7.727, 8.214, 0.99], [8.358, 0.741, 3.884], [10.653, 11.694, 14.405], [8.934, 1.685, 8.313]], "Se": [[5.791, 6.344, 6.197], [7.068, 3.892, 3.809], [0.316, 8.146, 8.053], [3.728, 10.013, 5.717], [13.924, 9.061, 11.673], [6.747, 2.059, 6.975], [4.125, 6.07, 2.38], [1.694, 11.617, 13.169], [13.876, 0.047, 11.965], [13.456, 5.676, 0.593], [6.572, 8.584, 3.274], [10.344, 10.543, 6.055], [7.713, 10.813, 0.439], [0.387, 12.024, 9.588], [0.805, 8.764, 1.779], [13.275, 0.059, 4.191], [11.879, 5.256, 7.554], [2.406, 5.934, 13.221], [10.287, 2.032, 6.057], [2.857, 14.678, 10.928], [10.504, 3.574, 13.625], [0.849, 3.092, 2.644], [14.137, 11.769, 6.42], [7.477, 9.301, 11.912], [13.287, 11.492, 0.263], [11.688, 8.998, 2.71], [11.059, 0.083, 14.109], [6.01, 13.193, 6.219], [5.269, 12.434, 12.543], [1.354, 3.028, 11.22], [9.362, 7.218, 4.806], [4.555, 11.78, 2.378], [3.823, 0.447, 3.514], [3.189, 5.583, 9.396], [7.946, 0.303, 11.783], [5.77, 9.939, 8.725], [10.497, 11.894, 11.79], [7.341, 14.208, 1.751], [14.042, 2.045, 6.944], [12.048, 6.137, 11.683], [2.382, 6.422, 5.384], [5.279, 1.654, 13.504], [10.051, 2.093, 2.396], [7.723, 4.783, 0.819], [9.186, 13.826, 8.437], [12.12, 4.409, 4.02], [10.545, 8.995, 13.835], [1.219, 12.064, 3.148], [2.019, 13.984, 6.999], [9.811, 13.318, 4.277], [3.134, 2.986, 7.334], [4.437, 9.094, 14.688], [8.636, 7.169, 8.891], [7.235, 4.232, 11.568], [3.449, 8.932, 11.169], [12.428, 2.693, 10.054]]}}, "run_times": ["melt and quench on a learned NEP in LAMMPS, and an anneal on PET-MAD-S 1.6, 6 runs (98 to 102 atoms): 977 to 1,271 s each on 4 vCPUs (AMD EPYC).", "r²SCAN+rVV10 relaxation in VASP, 6 runs (98 to 102 atoms): 710 to 2,126 s each on 16 vCPUs (AMD EPYC, Intel Xeon).", "r²SCAN response to a field in VASP, 4 runs (98 to 102 atoms): 1,260 to 3,046 s each on 16 vCPUs (AMD EPYC, Intel Xeon).", "r²SCAN+rVV10 force constants in VASP, 4 runs (98 to 102 atoms): 444 to 762 s each on 16 vCPUs (AMD EPYC, Intel Xeon).", "r²SCAN+rVV10 elastic constants in VASP, 6 runs (98 to 102 atoms): 619 to 2,160 s each on 16 vCPUs (AMD EPYC, Intel Xeon).", "HSE06 levels in VASP, 4 runs (98 to 102 atoms): 170 to 281 s each on 16 vCPUs (AMD EPYC).", "r²SCAN optical spectrum in VASP, 4 runs (98 to 102 atoms): 581 to 707 s each on 16 vCPUs (AMD EPYC)."]}